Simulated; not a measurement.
{"formula": "Zr2O(PO4)2", "space_group": "C2/m", "property": "lattice thermal conductivity", "of": {"temperature_K": 600}, "method": {"name": "the phonons' Boltzmann equation with three-phonon, four-phonon and isotope scattering, and wave-like tunnelling between branches, on forces from r²SCAN", "program": "The DFT code, phono3py 4.13 and FourPhonon 1.3, with our own scripts for the force constants", "known_error": "In our test of r²SCAN near 300 K on 7 crystals with such strongly damped phonons, it was typically a factor of 1.4 from the measured value, and mostly too low."}, "notes": ["The crystal is taken as perfectly ordered, and any mixing of its elements on one kind of site, as in a solid solution, would usually lower the conductivity, and greatly if their masses differ widely.", "The conductivity is a mean over directions, for the perfect lattice as it is at 0 K, whether or not that survives to this temperature.", "The force constants were fitted to the forces in 70 randomly displaced supercells, with Born charges found by perturbation theory with r²SCAN.", "The strongest bonds set the cubic forces' share, which says little of a loosely held atom.", "The carriers' medians are weighted by the heat that each mode carries, and that of the free path needn't be the product of the other two. These medians follow whichever modes still carry the heat, so more scattering can raise them.", "The carriers' speed along a direction is only its part that way, and the figures that name no direction are of the mean.", "Branches are counted from the lowest at each wavevector.", "The phonons' mesh has 210 wavevectors, and a listed mode's share of the heat is that of all its equivalent wavevectors together. The modes nearest Γ also stand for the longer waves that the mesh misses, so their shares, and those of the lowest frequencies, depend on the mesh. The four-phonon rates are sampled at random, so the lifetime and share of a mode that is scattered mostly that way can be far off.", "Tunnelling between branches is in the conductivity, and is left out of the shares of the heat and of the medians.", "The grains' walls are taken to scatter every phonon. The values by axis within one grain have the bulk crystal's tunnelling.", "An element's sites are numbered in the order in which the structure lists them.", "Wavevectors q are in the reciprocal axes of the conventional cell.", "The remaining notes are on the crystal's structure and ground state.", "The gap in r²SCAN is typically 20 to 30% too narrow, by our tests."], "caution": "Some of these results are doubtful; see the notes after them.", "values": {"conductivity_W_per_m_K": 2.6, "conductivity_by_axis_W_per_m_K": {"a": 2.2, "b": 3.4, "c": 1.6}, "principal_conductivities_W_per_m_K": [1.6, 2.7, 3.4], "isotopically_pure_conductivity_W_per_m_K": 2.6, "conductivity_in_100_nm_grains_W_per_m_K": 2.2, "conductivity_by_axis_within_one_100_nm_grain_W_per_m_K": {"a": 1.9, "b": 3.0, "c": 1.4}, "frequency_below_which_heat_is_carried_in_100_nm_grains_cm-1": {"50%": 77, "90%": 293}, "percent_of_heat_by_the_lowest_three_branches_in_100_nm_grains": 58, "lattice_thermal_diffusivity_mm2_per_s": 0.96, "isochoric_heat_capacity_MJ_per_m3_K": 2.7, "heat_carriers": {"median_free_path_nm": 11, "median_speed_km_per_s": 3.1, "median_lifetime_ps": 3.1, "percent_of_heat_capacity_that_carries_half_the_heat": 0.9}, "heat_carriers_along_the_best_direction": {"median_speed_km_per_s": 2.9, "median_lifetime_ps": 1.1, "percent_of_heat_capacity_that_carries_half_the_heat": 1.1}, "heat_carriers_along_the_worst_direction": {"median_speed_km_per_s": 2.0, "median_lifetime_ps": 5.2, "percent_of_heat_capacity_that_carries_half_the_heat": 0.28}, "frequency_below_which_heat_is_carried_cm-1": {"50%": 68, "90%": 223}, "percent_of_heat_by_frequency_cm-1": {"0 to 50": 32, "50 to 100": 39, "100 to 150": 13, "150 to 200": 5, "200 to 250": 2, "250 to 300": 1, "300 to 350": 1, "350 to 400": 2, "400 to 450": 1, "over 450": 4}, "percent_of_heat_by_branch": {"1": 27, "2": 29, "3": 9, "4": 4, "5": 3, "6": 1, "7 to 78": 27}, "modes_that_carry_the_most_heat": [{"branch": 1, "at": "q = (0, 1/7, 0)", "equivalent_wavevectors": 2, "frequency_cm-1": 21, "speed_km_per_s": 2.9, "lifetime_ps": 45, "percent_of_heat": 3.6}, {"branch": 2, "at": "q = (0, 1/7, 0)", "equivalent_wavevectors": 2, "frequency_cm-1": 23, "speed_km_per_s": 3.3, "lifetime_ps": 28, "percent_of_heat": 2.9}, {"branch": 2, "at": "q = (1/3, 1/7, −1/5)", "equivalent_wavevectors": 4, "frequency_cm-1": 43, "speed_km_per_s": 4.3, "lifetime_ps": 8.2, "percent_of_heat": 2.8}, {"branch": 2, "at": "q = (0, 1/7, 1/5)", "equivalent_wavevectors": 4, "frequency_cm-1": 54, "speed_km_per_s": 4.9, "lifetime_ps": 5.2, "percent_of_heat": 2.4}, {"branch": 3, "at": "q = (1/3, 0, −1/5)", "equivalent_wavevectors": 2, "frequency_cm-1": 45, "speed_km_per_s": 5.5, "lifetime_ps": 6.8, "percent_of_heat": 2.3}, {"branch": 1, "at": "q = (1/3, 0, −1/5)", "equivalent_wavevectors": 2, "frequency_cm-1": 23, "speed_km_per_s": 2.7, "lifetime_ps": 27, "percent_of_heat": 2.2}, {"branch": 2, "at": "q = (0, 0, 1/5)", "equivalent_wavevectors": 2, "frequency_cm-1": 30, "speed_km_per_s": 3.4, "lifetime_ps": 15, "percent_of_heat": 2.1}, {"branch": 1, "at": "q = (1/3, 1/7, −1/5)", "equivalent_wavevectors": 4, "frequency_cm-1": 35, "speed_km_per_s": 3.1, "lifetime_ps": 12, "percent_of_heat": 2.0}], "heat_capacity_weighted_anharmonic_linewidth_percent_of_frequency": 4.8, "that_linewidth_without_four_phonon_scattering_percent": 2.9, "cubic_forces_at_classical_thermal_displacements_percent_of_harmonic": 18, "four_phonon_percent_of_heat_carrying_phonons_scattering": 28, "tunnelling_percent_of_conductivity": 26}, "structure": {"cell": {"a": 13.786, "b": 6.624, "c": 10.148, "beta": 131.63}, "sites": [["Zr", "4i", 0.0569, 0, 0.4021], ["Zr", "4i", 0.3157, 0, 0.8643], ["P", "4i", 0.1702, 0, 0.0422], ["P", "4i", 0.4072, 0, 0.6648], ["O", "4i", 0.0341, 0, 0.8576], ["O", "4i", 0.1138, 0, 0.656], ["O", "4i", 0.2673, 0, 0.5972], ["O", "4i", 0.2727, 0, 0.0243], ["O", "4i", 0.4842, 0, 0.8661], ["O", "8j", 0.0701, 0.3116, 0.3953], ["O", "8j", 0.1851, 0.1892, 0.1409]], "relaxed_in": "r²SCAN", "starting_structure": "a calculated one from the Materials Project"}, "ground_state": {"method": "r²SCAN", "program": "dft", "energy_above_hull_meV_per_atom": 0, "magnetic_order": "none"}, "notes_on_the_results": {"notes": ["The direction of the lowest principal value lies 2° from c.", "The conductivity would be 47% higher without four-phonon scattering, and unchanged in the relaxation-time approximation.", "Our own correction for the longest sound waves, which phono3py's mesh samples poorly, gives 11% of the conductivity.", "Tunnelling isn't calculated again for the mean values without four-phonon scattering, with one isotope of each element and in grains, but is held at 0.67 W/(m K).", "By the fitted force constants, the lowest optical mode at Γ is 60 cm⁻¹, with 60% of its kinetic energy on O (34% on O6 and 11% on O3) and 35% on Zr (27% on Zr1); and the lowest mode of the waves that double the cell, at the zone-boundary point q = (1, 0, 0), is 50 cm⁻¹, moving the atoms mostly along b, with 51% of its kinetic energy on Zr (43% on Zr1), 36% on O (17% on O6) and 13% on P.", "At 600 K its phonons are strongly damped. Heat then also shifts their frequencies, which is left out, and can change the value by a third or more.", "A separate calculation of its harmonic spectrum, by frozen waves, found no imaginary mode at its own wavevectors."]}, "run_times": {"this_property": ["Drawing of randomly displaced supercells: 3 s on 4 vCPUs (AMD EPYC).", "r²SCAN single point, 74 runs: from 7 s (130 atoms, 1 k-point) to 55 s (130 atoms, 2×2×2 k-mesh) on 16 vCPUs, summing to 18 min.", "r²SCAN DFPT permittivity and Born charges with their ground state (26 atoms, 36 k-points, further k-points of its own for the field's response): 22 s on 16 vCPUs (AMD EPYC).", "phono3py and FourPhonon, phonon Boltzmann transport with three-phonon scattering and randomly sampled four-phonon processes, after a fit of force constants to given forces (26 atoms, 210 three-phonon q-points): 7.0 min on 16 vCPUs (Intel Xeon).", "Together these used 6.8 vCPU-hours."]}}